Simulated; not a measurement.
{"film": "amorphous In–Ga–Zn oxide (In:Ga:Zn = 1:4:1)", "defect": "an oxygen vacancy", "method": "Plane-wave PAW DFT in VASP 6.6.1, with the potentials In_d, Ga_d_GW, Zn, O and H, at 450 eV, in a periodic amorphous cell of about 72 metal atoms, made self-consistent at the one k-point (¼, ¼, ¼). Each run begins with a rough one in PBEsol, which in a charged cell gives a BRMIX warning, as it starts from neutral atoms. Every run is a single point at a structure that r²SCAN relaxed in our DFT code, in a cell that a learned potential had quenched. A defect's structure is a minimum from a search about one site. It needn't be the lowest there, nor its charge the stable one. The cell has one defect for about 100 O, and a uniform background cancels any charge. Its O are matched to the perfect film's by the least movement, which also names any vacant site, and a distance from the defect is from the nearest of that site and its H. r²SCAN and LAK are meta-GGAs, and HSE06 is a screened hybrid. A quadrupole coupling, as NMR sees it, is C_Q = eQV_zz/h, where V_zz is the largest principal value in size of the electric field gradient at the nucleus, with the atoms at rest and no spin. η is that tensor's asymmetry, from 0 to 1, and near 1 the sign of C_Q means little. Q is 2.85783 for ²H, −25.58 for ¹⁷O, 772 for ¹¹⁵In, 107 for ⁷¹Ga and 122 for ⁶⁷Zn, in mb (Pyykkö, Mol. Phys. 116, 1328, 2018), the last good to 8%. The cores are frozen, so their polarisation is left out. The atoms described are any H, any hydroxyl's O, the nearest metal to any H on metal and, where electrons are trapped, the nearby metal or pair of metals whose spheres gain most s electrons in r²SCAN. Beside an H, those must also match the metals that hold the electrons in our DFT code. If that leaves no O or no metal, the most changed one is added, which is that within 4 Å whose 1s level the defect moves most, up or down. In, Ga and Zn count as bonded to O within 2.65, 2.35 and 2.5 Å, and to H within 2.45, 2.2 and 2.25, and H to O within 1.3.", "film's_making": "The film is modelled by 8 cubic, periodic and stoichiometric cells of 174 atoms, with no surface and no hydrogen of their own. A learned potential cooled each from a melt, at 10 K/ps from 1,900 to 700 K, at no pressure. r²SCAN relaxed the cells to zero pressure, though a cube keeps a shear stress of about 1 GPa, and aged them: it put a vacancy (neutral, and +2) or a proton at each O, or a hydride beside each metal atom, relaxed, undid that and relaxed again, and kept any form that was over 0.04 eV lower with no O–O or metal–metal bond. A wider search can still find lower ones. A sputtered or ALD film isn't made so, and its structure may differ.", "known_errors": "Against PySCF's r²SCAN with all electrons in 11 small molecules, the gradients at In, Ga and Zn were on average 10 to 12% too small with the usual potentials, and 2 to 4% with semicore ones, which free the next s and p shells. With either they were about 4% too small at O, and 3% too large at H. In four cells of amorphous InGaZnO₄, semicore potentials raised In's by 10%, Ga's by 9% and Zn's by 4%. No value here is corrected for that. In five defects' cells with the usual potentials, a cutoff of 600 eV or four k-points moved an element's in r²SCAN by under 1% on average. No larger cell was tried, and no second code has repeated a film.", "lab_check": "Against seven measured couplings of Zn, Ga and O in crystalline oxides and hydroxides, r²SCAN's median miss was 20%, which misses our bar of 15%, LAK's 20% and HSE06's 18%. r²SCAN's were 20 to 26% too small at three Ga, 43% at the one Zn, and up to 17% too large at three O. With semicore potentials, which we tried afterwards, its median miss was 18%. We found none at In or H, or in a film.", "series": "Quadrupole couplings: oxygen vacancies in amorphous In–Ga–Zn oxide (In:Ga:Zn = 1:4:1)", "cell": {"name": "cell 6, site 131", "atoms_with_no_defect": "In12 Ga48 Zn12 O102", "side_Å": 13.08, "film's_density_g/cm³": 5.53}, "charge": "0", "metals_about_the_vacant_site_in_the_perfect_film": "Ga3", "atoms_within_4_Å_of_the_defect_or_described_below,_by_their_numbers_in_this_cell,_xyz_in_Å": "the vacant site: 0.00 0.00 0.00; O 92: 1.39 -1.05 0.49; O 143: -1.09 0.60 -1.67; Ga 52: 2.07 0.21 -0.74; Ga 44: -2.09 -0.57 -0.62; Ga 53: 0.54 -0.70 2.09; O 119: -1.10 -2.26 -0.23; O 84: 0.21 1.15 2.33; Zn 65: -0.01 2.22 -1.63; O 154: -2.70 0.71 0.70; O 80: 2.46 1.53 0.53; O 132: 1.63 1.24 -2.19; Ga 51: 1.16 2.46 1.40; O 124: -0.08 3.06 0.14; O 102: -1.08 -1.39 2.54; In 6: -1.81 1.69 2.25; Ga 41: 0.37 -3.46 -0.28; Zn 67: -1.19 0.00 -3.45; O 167: -0.89 -2.03 -3.08; O 113: 3.49 -0.88 -1.27; O 97: 1.73 -0.96 3.48", "about_this_form": ["The perfect film here is a lower form of the cell, to which the search for this defect led.", "The film doesn't go back once this defect is undone, so its changes include a lasting rearrangement."], "nuclei": [{"nucleus": "¹⁷O of atom 119", "is": "the most changed O within 4 Å", "neighbours_(and_how_many_O_each_metal_has)": "Ga at 1.90 Å (4 O), Zn at 1.99 Å (5 O), Ga at 2.00 Å (3 O)", "from_the_defect_Å": 2.53, "in_the_perfect_film": "Ga at 1.84 Å (4 O), Ga at 1.84 Å (4 O), Zn at 1.96 Å (5 O)", "moved_from_there_Å": 2.08, "in_the_perfect_film_in_r²SCAN": {"C_Q_MHz": 6.13, "η": 0.36}, "C_Q_MHz": {"r²SCAN": -5.96, "LAK": -5.71, "HSE06": -6.12}, "η": {"r²SCAN": 0.66, "LAK": 0.65, "HSE06": 0.65}}, {"nucleus": "⁷¹Ga of atom 44", "is": "a metal with a share of the trapped electrons", "neighbours": "O at 1.86, 1.94 and 2.00 Å; nearest metal Ga at 2.49 Å", "from_the_defect_Å": 2.25, "in_the_perfect_film": "O at 1.82, 1.84, 1.85 and 1.86 Å; nearest metal Zn at 2.99 Å", "moved_from_there_Å": 0.87, "s_electrons_gained_in_r²SCAN": 0.08, "in_the_perfect_film_in_r²SCAN": {"C_Q_MHz": -12.4, "η": 0.82}, "C_Q_MHz": {"r²SCAN": -21.8, "LAK": -22.8, "HSE06": -23.0}, "η": {"r²SCAN": 0.66, "LAK": 0.61, "HSE06": 0.63}}], "other_atoms_within_4_Å": {"columns": "the atom (and its neighbours), its distance from the defect in Å, C_Q in MHz in the perfect film in r²SCAN, the same here in r²SCAN, LAK and HSE06, and η here in r²SCAN", "rows": ["O 92 (InGa2) 1.81 4.88 -4.46 -4.29 -4.57 0.98", "O 143 (GaZn2) 2.08 4.16 5.39 5.01 5.59 0.57", "Ga 52 (4 O) 2.21 14.5 24.9 24.8 25.7 0.50", "Ga 53 (4 O, was 5 O) 2.27 14.2 14.3 14.4 14.9 0.72", "O 84 (InGa2, was In2Ga2) 2.61 2.82 3.70 3.37 3.92 0.40", "Zn 65 (4 O) 2.76 -12.3 21.1 21.4 21.2 0.56", "O 154 (InGa2) 2.88 5.94 6.18 5.71 6.45 0.12", "O 80 (Ga3) 2.94 5.84 6.32 5.94 6.47 0.40", "O 132 (Ga2Zn) 3.00 4.76 5.06 4.72 5.23 0.89", "Ga 51 (4 O) 3.06 -16.8 -15.4 -15.4 -16.0 0.31", "O 124 (Ga2Zn) 3.07 5.01 4.97 4.53 5.17 0.70", "O 102 (Ga2Zn) 3.09 4.85 -5.14 -4.81 -5.36 0.86", "In 6 (4 O) 3.34 -188 -136 -134 -143 0.51", "Ga 41 (4 O) 3.49 -12.9 -19.8 -20.0 -20.8 0.30", "Zn 67 (4 O) 3.65 -27.7 -28.3 -28.4 -29.6 0.51", "O 167 (InGaZn2) 3.80 -2.38 -3.22 -3.11 -3.29 0.61", "O 113 (InGa2Zn) 3.81 -2.99 -2.30 -2.22 -2.36 0.73", "O 97 (In2Ga) 4.00 5.38 5.41 5.00 5.67 0.24"]}, "run_times": ["r²SCAN ground state, with core levels and field gradients, in VASP, 2 runs (173 to 174 atoms): 582 to 970 s each on 16 vCPUs (AMD EPYC, Intel Xeon).", "LAK ground state, with core levels and field gradients, in VASP (173 atoms): 1,051 s on 16 vCPUs (Intel Xeon).", "HSE06 ground state, with core levels and field gradients, in VASP (173 atoms): 3,704 s on 16 vCPUs (AMD EPYC)."]}